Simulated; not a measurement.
{"formula": "FeNiPt2", "space_group": "I4/mmm", "property": "relaxed structure and formation energy", "method": {"name": "r²SCAN", "program": "our DFT code", "known_error": "On magnetic metals in our tests, it missed measured formation enthalpies by 0.08 eV per atom and volumes by 2% on average. Its competing phases and elements may have used any of our builds. Put on one zero, their energies agreed within 0.13 meV per atom in nine of ten, but about one magnetic run in fifty ended in another state."}, "notes": ["A learned potential took the relaxation's first steps, and DFT finished it. No distortion of lower symmetry was looked for, except any that an order of spins or orbitals brings, so the crystal may be unstable against one.", "The values with spin–orbit coupling rest on a further run, with no atom moved and the spins started along c. All the others leave it out. In our tests on six compounds, our DFT code and VASP differed by 0.01 eV per atom on average in the coupling's effect on the formation energy.", "The hull is built from a list of measured and predicted phases of these elements, in the same method. Most of those were relaxed by a learned potential and then loosely by DFT, which in a few left the potential's cell as it was.", "In our tests the cohesive energies of 22 transition metals missed by 0.4 eV per atom on average, and a compound carries its elements' errors in proportion.", "The states at the Fermi level are averaged over about 0.1 eV.", "The formation energy is relative to ferromagnetic bcc Fe, ferromagnetic fcc Ni and fcc Pt.", "r²SCAN puts the magnetic metals Cr, Fe and Co too low in energy beside many of their compounds, so one that has been made can seem unstable, most of all where that element is among its competing phases. In our tests, the formation energies of CoSb, Co₂P, Zr₂Co, HfCo₂, FeGe, FeSi and Cr₃Si lay about 0.1 to 0.2 eV per atom above measured ones, but those of Pt's alloys with Cr or Fe (CrPt₃, FePt, FePt₃ and Fe₃Pt) lay about as far below.", "r²SCAN can give a metal moments that are too large, or that the real one lacks, and can choose the wrong order."], "structure": {"cell": {"a": 3.862, "c": 7.248}, "sites": [["Fe", "2a", 0, 0, 0], ["Ni", "2b", 0, 0, 0.5], ["Pt", "4d", 0, 0.5, 0.25]], "relaxed_in": "r²SCAN", "before_relaxation": {"source": "a calculated one from the Alexandria database", "space_group": "I4/mmm", "cell": {"a": 3.879, "c": 7.332}, "sites": [["Fe", "2a", 0, 0, 0], ["Ni", "2b", 0, 0, 0.5], ["Pt", "4d", 0, 0.5, 0.25]]}}, "values": {"formation_energy_eV_per_atom": -0.288, "energy_above_hull_meV_per_atom": 17, "cohesive_energy_eV_per_atom": 5.46, "band_gap_eV": 0.0, "states_at_fermi_level_per_eV_per_atom": 0.85, "unenhanced_sommerfeld_coefficient_mJ_per_K2_per_mol_of_atoms": 2.01, "density_g_per_cm3": 15.5, "volume_Å3_per_atom": 13.51, "magnetic_order": "ferromagnetic", "kind_of_order_is_decided_in_this_method": true, "net_moment_μB_per_formula_unit": 4.95, "formation_energy_with_spin_orbit_eV_per_atom": -0.275, "band_gap_with_spin_orbit_eV": 0.0, "states_at_fermi_level_with_spin_orbit_per_eV_per_atom": 0.85, "dimensions_of_bonding": 3, "is_polar": false, "nearest_neighbours_Å": {"Fe–Pt": 2.65, "Ni–Pt": 2.65}, "neighbours": {"Fe": "8 Pt at 2.65 Å and 4 Ni at 2.73 Å [cuboctahedron]", "Ni": "8 Pt at 2.65 Å and 4 Fe at 2.73 Å [cuboctahedron]", "Pt": "4 Fe at 2.65 Å, 4 Ni at 2.65 Å and 4 Pt at 2.73 Å [cuboctahedron]"}, "shortest_distances_of_other_pairs_Å": {"Fe–Fe": 3.86, "Ni–Ni": 3.86}, "lowest_mixture_of_other_formulas": [{"formula": "Fe2Ni3Pt3", "space_group": "Pmmm", "share_of_atoms": 0.5, "formation_energy_eV_per_atom": -0.266, "structure_is_from": "Alexandria"}, {"formula": "Fe2NiPt5", "space_group": "Pbam", "share_of_atoms": 0.5, "formation_energy_eV_per_atom": -0.294, "structure_is_from": "Alexandria"}], "energy_above_that_mixture_meV_per_atom": -8}, "measured": ["Measured on Pt2FeNi (ferronickelplatinum, P4/mmm): density 15.39 g/cm³ (calculated from X-ray cell).", "Measured on Pt2FeNi (ferronickelplatinum, P4/mmm): density 15.39 g/cm³."], "notes_on_the_results": {"notes": ["The crystal lies 17 meV per atom above another structure of this formula, one from the Materials Project in space group P4/mmm. That structure has a formation energy of −0.305 eV per atom and 13.5 Å³ per atom, and is listed with 4 atoms in its primitive cell. On its own mesh of k-points, that structure's gap is zero in r²SCAN."]}, "run_times": {"relaxation_and_ground_state": ["The learned potential PET-OMat, first guess at the structure, which DFT may not use (4 atoms): 6 s on 4 vCPUs (Intel Xeon).", "Our DFT code, r²SCAN single point, 13 runs: from 5 s (4 atoms, 200 k-points, spin-polarised) to 35 s (16 atoms, 200 k-points, spin-polarised, light settings) on 4 vCPUs, summing to 3.6 min.", "Our DFT code, r²SCAN single point, 2 runs (16 atoms, spin-polarised): 21 s (256 k-points, light settings) and 36 s (400 k-points) on 16 vCPUs (AMD EPYC).", "Our DFT code, r²SCAN relaxation (4 atoms, 800 k-points, spin-polarised, 5 steps): 20 s on 4 vCPUs (AMD EPYC).", "Our DFT code, r²SCAN relaxation, 4 runs (spin-polarised): from 10 s (8 atoms, 384 k-points, 5 steps) to 25 s (16 atoms, 196 k-points, 5 steps) on 16 vCPUs (AMD EPYC), summing to 71 s.", "Our DFT code, r²SCAN single point with band energies (4 atoms, 3,888 k-points, bands at 336 k-points, spin-polarised): 9 s on 16 vCPUs (AMD EPYC).", "Our DFT code, r²SCAN single point with density of states (4 atoms, 15×15×15 k-mesh, spin-polarised): 12 s on 16 vCPUs (AMD EPYC).", "Our DFT code, r²SCAN+SOC single point with density of states (4 atoms, 15×15×15 k-mesh): 26 s on 16 vCPUs (AMD EPYC).", "Together these used 63 vCPU-minutes."]}}